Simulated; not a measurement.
{"formula": "Ba5(PO4)3F", "space_group": "P6_3/m", "property": "refractive index and optical absorption", "method": {"name": "r²SCAN by independent particles, moved to HSE06's gap, without excitons, local fields, phonons or spin–orbit coupling", "program": "dft", "known_error": "In our tests on 54 crystals with direct gaps over 1.2 eV, it missed the refractive index measured below the gap by 3% on average, while Abbe numbers were about a quarter too high, and absorption near the edge was often only half the measured."}, "notes": ["The onsets share the error of HSE06's gap. In our tests on 19 crystals other than halides to which it gave over 6 eV, HSE06 missed the measured gap, mostly an edge of absorption, by 0.65 eV on average, and was usually too narrow.", "The remaining notes are on the crystal's structure and ground state.", "The gap in r²SCAN is typically 20 to 30% too narrow, by our tests."], "structure": {"cell": {"a": 10.186, "c": 7.757}, "sites": [["Ba", "4f", "1/3", "2/3", 0.0001], ["Ba", "6h", 0.2597, 0.0193, 0.25], ["P", "6h", 0.0339, 0.6317, 0.25], ["O", "6h", 0.1194, 0.5417, 0.25], ["O", "6h", 0.4797, 0.3406, 0.25], ["O", "12i", 0.0812, 0.7339, 0.0881], ["F", "2a", 0, 0, 0.25]], "relaxed_in": "r²SCAN", "starting_structure": "a calculated one from the Materials Project"}, "values": {"refractive_index_at_long_wavelengths": 1.67, "electronic_permittivity": 2.77, "refractive_index_at_589_nm": 1.68, "birefringence_at_long_wavelengths": 0.002, "birefringence_at_589_nm": 0.002, "abbe_number": 68, "onset_of_direct_absorption_at_1_per_μm_eV": 7.59, "onset_above_band_gap_eV": 0.68, "onset_of_direct_absorption_at_10_per_μm_eV": 7.77, "direct_absorption_at_589_nm_per_μm": 0, "efficiency_of_an_ideal_solar_cell_0.5_μm_thick_by_direct_absorption_percent": 0.0}, "measured": ["Measured: refractive index 1.669 (at 589 nm, in the basal plane).", "Measured: refractive index 1.665 (at 589 nm, along c)."], "ground_state": {"method": "r²SCAN", "program": "dft", "energy_above_hull_meV_per_atom": 0, "magnetic_order": "none"}, "notes_on_the_results": {"notes": ["Every transition is moved up by 1.05 eV, which makes the least direct gap 6.95 eV, as in HSE06. The band gap in HSE06 is 6.92 eV, and without phonons nothing is absorbed between the two.", "The transition across r²SCAN's least direct gap, at Γ, is forbidden or nearly so: its Kane energy 2|p|²/m is under 0.01 eV. The first transition at that point whose mean Kane energy is 1 eV or more lies 1.07 eV higher.", "Direct absorption that is under 1 per μm, but can still matter in a thick piece, begins at the least direct gap of 6.95 eV.", "The polarisations' onsets lie close together: their spread, from where one reaches 1 per μm to where all do, is 0.01 eV.", "Up to 14 eV, the mean ε₂, smoothed by 0.1 eV, has peaks of 3.8 at 10.8 eV and 3.1 at 12.6 eV.", "The remaining notes are on the crystal's structure and ground state.", "The crystal's relaxation began in space group P6_3 with 42 atoms in the primitive cell, and ended within 0.03 Å of the higher symmetry of space group P6_3/m."]}, "run_times": {"this_property": ["HSE06 single point with band energies (42 atoms, 12 k-points, bands at 4 k-points): 90 s on 16 vCPUs (AMD EPYC).", "r²SCAN single point with independent-particle optics (42 atoms, 36 k-points, 345 bands, k·p interpolation between the k-points): 78 s on 16 vCPUs (AMD EPYC).", "r²SCAN single point with independent-particle optics (42 atoms, 36 k-points, 1 k-point for the optics, 144 empty bands): 45 s on 16 vCPUs (AMD EPYC).", "Together these used 57 vCPU-minutes."]}}